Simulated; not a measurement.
{"formula": "Ca5Pb9MnSi9O33", "space_group": "P-6", "property": "phonon spectrum", "method": {"name": "harmonic phonons by finite displacements in r²SCAN+U", "program": "The DFT code for the forces and phonopy 4.13 for the interpolation, with our own scripts for the force constants and sums", "known_error": "In our tests of r²SCAN on magnetic insulators, mostly with a U, the highest optical frequency at Γ, without any longitudinal shift, was typically 1% from the measured one and at worst 35% (17 crystals), and the entropy, which lacks the spins' part, up to 22% too low (4)."}, "notes": ["The force constants are from frozen waves at 4 distinct wavevectors, on a superlattice that is at least 19 Å across.", "The LO–TO splitting is from Born charges and ε∞ found by perturbation theory with PBEsol+U, on the crystal as relaxed in PBEsol+U, with a U of 3.9 eV on Mn, so the longitudinal modes and the highest frequency are less sure than the rest.", "The sums over the modes are given whether or not the crystal survives to each temperature, and leave out anharmonicity, thermal expansion and the spins' part.", "An instability between the calculated wavevectors could be missed, as could a weak one to a uniform strain.", "The Debye temperature is that of a Debye spectrum with the same mean frequency, and can lie far from the usual one, which rests on the sound waves.", "The dispersion's lines are in the reciprocal axes of the conventional cell, and run from Γ up to the wave that doubles the primitive cell. A point with * is interpolated, which is least sure for the lowest branches, and can make a real mode imaginary. At ζ = 0 the longitudinal modes have their shift for that direction. Only the lowest and the highest modes are listed, and … stands for the rest.", "The vibrations are calculated without spin–orbit coupling, which can shift them with such heavy atoms.", "The remaining notes are on the crystal's structure and ground state.", "In our tests on oxides of divalent Mn or Ni, the gap in r²SCAN with a U was mostly too narrow, by up to 1.8 eV.", "With spin–orbit coupling a gap in r²SCAN+U is usually too narrow, so it needn't be nearer the real one than the gap without.", "r²SCAN+U can choose the wrong magnetic order, or give one to a crystal that really has none."], "caution": "The crystal's structure or ground state is in some doubt; see the notes after the results.", "structure": {"cell": {"a": 9.834, "c": 10.154}, "sites": [["Ca", "1a", 0, 0, 0], ["Ca", "2g", 0, 0, 0.3387], ["Ca", "2h", "1/3", "2/3", 0.3217], ["Pb", "3k", 0.4159, 0.07, 0.5], ["Pb", "6l", 0.3984, 0.3324, 0.1768], ["Mn", "1c", "1/3", "2/3", 0], ["Si", "3k", 0.0771, 0.7191, 0.5], ["Si", "6l", 0.0505, 0.3115, 0.1487], ["O", "3j", 0.2921, 0.0352, 0], ["O", "3k", 0.0092, 0.8361, 0.5], ["O", "3k", 0.1914, 0.4609, 0.5], ["O", "6l", 0.02, 0.5974, 0.3746], ["O", "6l", 0.0699, 0.87, 0.1687], ["O", "6l", 0.1805, 0.4932, 0.151], ["O", "6l", 0.3511, 0.0912, 0.2545]], "relaxed_in": "r²SCAN+U (U = 1.7 eV on Mn)", "starting_structure": "a calculated one from the Materials Project"}, "values": {"has_imaginary_modes": false, "highest_frequency_cm-1": 1074, "optical_frequencies_at_gamma_cm-1": [37, 37, 40, 46, 46, 50, 56, 56, 57, 58, 64, 64, 65, 65, 71, 71, 72, 72, 73, 73, 82, 82, 89, 89, 91, 91, 109, 109, 109, 113, 119, 119, 119, 121, 121, 122, 139, 141, 146, 146, 151, 151, 154, 154, 161, 167, 167, 167, 175, 175, 182, 182, 184, 190, 190, 194, 206, 206, 208, 208, 208, 216, 216, 225, 225, 228, 229, 235, 235, 242, 242, 249, 249, 257, 257, 258, 258, 270, 274, 278, 278, 292, 292, 294, 295, 308, 308, 308, 320, 332, 349, 349, 352, 352, 372, 374, 385, 385, 399, 400, 400, 408, 419, 419, 422, 436, 440, 440, 451, 451, 453, 461, 461, 462, 484, 484, 484, 484, 513, 513, 514, 514, 514, 518, 525, 529, 529, 538, 547, 560, 560, 563, 669, 672, 672, 810, 810, 818, 852, 857, 857, 857, 862, 866, 866, 872, 872, 875, 886, 886, 891, 891, 897, 902, 902, 913, 918, 918, 918, 987, 987, 1002, 1002, 1007, 1007, 1026, 1046, 1070], "frequencies_at_zone_boundary_cm-1": {"L": [24, 28, 32, 39, 39, 41, 44, 48, 49, 50, 50, 53, 54, 55, 60, 67, 72, 72, 74, 78, 79, 80, 83, 84, 87, 88, 95, 96, 99, 104, 105, 106, 109, 112, 113, 118, 124, 129, 131, 132, 137, 138, 146, 147, 151, 162, 167, 167, 170, 170, 175, 178, 179, 181, 184, 185, 187, 189, 193, 197, 198, 202, 208, 212, 212, 221, 223, 231, 232, 236, 237, 243, 245, 249, 252, 255, 257, 260, 264, 265, 271, 272, 279, 280, 290, 300, 300, 303, 306, 309, 315, 321, 331, 346, 348, 352, 361, 364, 379, 380, 389, 391, 397, 402, 404, 413, 416, 424, 434, 440, 442, 444, 456, 462, 466, 472, 484, 486, 490, 491, 494, 496, 503, 509, 512, 513, 520, 531, 533, 533, 540, 545, 561, 565, 569, 668, 671, 672, 812, 813, 822, 853, 855, 857, 858, 868, 869, 876, 880, 880, 881, 884, 889, 891, 891, 897, 904, 908, 910, 912, 926, 938, 989, 994, 1001, 1001, 1010, 1014, 1030, 1053, 1069], "M": [25, 25, 29, 30, 33, 41, 43, 44, 46, 50, 51, 52, 53, 55, 59, 62, 65, 68, 73, 73, 74, 79, 80, 86, 88, 92, 93, 97, 97, 98, 102, 110, 111, 112, 118, 121, 124, 126, 127, 130, 140, 144, 149, 151, 154, 155, 159, 161, 168, 169, 174, 175, 180, 181, 184, 186, 187, 190, 194, 196, 201, 204, 212, 212, 219, 225, 225, 229, 230, 235, 237, 241, 243, 249, 250, 256, 256, 259, 260, 262, 266, 280, 281, 288, 290, 291, 294, 304, 304, 309, 313, 322, 326, 350, 354, 355, 363, 364, 366, 386, 390, 393, 399, 402, 405, 414, 418, 432, 435, 438, 440, 444, 459, 460, 461, 463, 467, 485, 486, 492, 493, 503, 508, 513, 513, 516, 522, 527, 530, 532, 539, 542, 559, 564, 573, 667, 673, 678, 810, 811, 816, 855, 856, 858, 858, 862, 863, 866, 875, 875, 875, 883, 886, 891, 893, 895, 904, 907, 912, 913, 918, 950, 986, 991, 1002, 1005, 1016, 1020, 1027, 1055, 1074], "A": [28, 28, 37, 37, 39, 47, 47, 50, 50, 51, 55, 61, 66, 67, 67, 69, 69, 69, 69, 74, 79, 79, 80, 85, 87, 87, 92, 96, 98, 98, 110, 110, 110, 110, 117, 122, 124, 126, 126, 132, 134, 134, 145, 145, 151, 154, 162, 162, 172, 172, 176, 176, 177, 182, 185, 185, 185, 188, 188, 204, 204, 206, 207, 207, 214, 220, 220, 227, 227, 230, 230, 236, 247, 247, 255, 261, 264, 264, 264, 266, 266, 271, 271, 283, 293, 301, 301, 302, 302, 306, 316, 317, 339, 339, 339, 364, 364, 374, 379, 386, 386, 389, 395, 395, 414, 414, 414, 430, 436, 441, 441, 450, 450, 455, 466, 466, 482, 482, 486, 486, 505, 512, 512, 512, 513, 513, 517, 531, 531, 531, 538, 550, 562, 562, 563, 670, 670, 670, 812, 812, 828, 853, 856, 856, 857, 869, 869, 880, 880, 882, 882, 885, 892, 894, 894, 896, 907, 907, 911, 911, 930, 940, 989, 989, 1002, 1002, 1003, 1003, 1025, 1054, 1064]}, "dispersion_cm-1": {"(ζ, 0, 0)": {"ζ = 0": [0, 0, 0, 37, 37, 40, 46, 46, 50, 56, 56, 57, 58, 64, 65, 65, 65, 71, 72, 72, "…", 1007, 1026, 1037, 1046, 1070], "ζ = 1/4*": [20, 21, 29, 33, 35, 40, 45, 46, 47, 48, 55, 56, 56, 59, 61, "…", 1009, 1027, 1028, 1052, 1072], "ζ = 1/2": [25, 25, 29, 30, 33, 41, 43, 45, 46, 50, 51, 52, 53, 55, 59, "…", 1016, 1020, 1027, 1055, 1074]}, "(ζ, ζ, 0)": {"ζ = 0": [0, 0, 0, 37, 37, 40, 46, 46, 50, 56, 56, 57, 58, 64, 65, 65, 65, 71, 72, 72, "…", 1007, 1026, 1037, 1046, 1070], "ζ = 1/3*": [24, 25, 33, 34, 35, 36, 40, 44, 45, 50, 52, 53, 53, 55, 59, 62, "…", 1014, 1016, 1027, 1055, 1074], "ζ = 1/2": [25, 25, 29, 30, 33, 41, 43, 45, 46, 50, 51, 52, 53, 55, 59, "…", 1016, 1020, 1027, 1055, 1074]}, "(0, 0, ζ)": {"ζ = 0": [0, 0, 0, 37, 37, 40, 46, 46, 50, 56, 56, 57, 64, 64, 65, 65, 68, 71, 71, 72, 73, 73, 73, 82, "…", 1002, 1002, 1007, 1007, 1027, 1046, 1070], "ζ = 1/4*": [18, 18, 38, 38, 38, 42, 47, 47, 50, 53, 53, 57, 65, 65, 68, 68, 70, 72, 72, 72, 74, 74, 76, "…", 1002, 1002, 1005, 1005, 1026, 1049, 1068], "ζ = 1/2": [28, 28, 37, 37, 39, 47, 47, 49, 49, 51, 55, 61, 66, 67, 67, 69, 69, 69, 69, 74, 79, 79, 80, "…", 1002, 1002, 1003, 1003, 1025, 1054, 1064]}}, "density_of_states": {"bin_width_cm-1": 100, "percent_of_modes": [17, 18, 16, 10, 11, 8, 2, 0, 11, 5, 4]}, "mean_frequency_cm-1": 389, "mean_frequency_by_element_cm-1": {"Ca": 207, "Pb": 84, "Mn": 177, "Si": 580, "O": 454}, "debye_temperature_of_the_mean_frequency_K": 747, "widest_gap_cm-1": 132, "branch_groups": [{"branches": 132, "range_cm-1": [0, 550], "kinetic_energy_percent": {"O": 55, "Pb": 20, "Ca": 11, "Si": 11}}, {"branches": 3, "range_cm-1": [559, 573], "kinetic_energy_percent": {"O": 78, "Si": 20}}, {"branches": 3, "range_cm-1": [667, 678], "kinetic_energy_percent": {"O": 56, "Si": 44}}, {"branches": 3, "range_cm-1": [810, 828], "kinetic_energy_percent": {"O": 80, "Si": 20}}, {"branches": 20, "range_cm-1": [852, 930], "kinetic_energy_percent": {"O": 71, "Si": 29}}, {"branches": 1, "range_cm-1": [937, 950], "kinetic_energy_percent": {"O": 61, "Si": 39}}, {"branches": 2, "range_cm-1": [985, 994], "kinetic_energy_percent": {"O": 57, "Si": 43}}, {"branches": 5, "range_cm-1": [1000, 1037], "kinetic_energy_percent": {"O": 58, "Si": 42}}, {"branches": 1, "range_cm-1": [1046, 1055], "kinetic_energy_percent": {"O": 59, "Si": 41}}, {"branches": 1, "range_cm-1": [1064, 1074], "kinetic_energy_percent": {"O": 59, "Si": 41}}], "zero_point_energy_meV_per_atom": 72.4, "vibrational_free_energy_meV_per_atom": {"50 K": 72, "100 K": 69, "200 K": 56, "298 K": 37, "600 K": -59, "1000 K": -239}, "vibrational_entropy_J_per_K_mol_atoms": {"50 K": 3.1, "100 K": 7.8, "200 K": 16.1, "298 K": 22.7, "600 K": 37.1, "1000 K": 49.0}, "isochoric_heat_capacity_J_per_K_mol_atoms": {"50 K": 4.7, "100 K": 9.2, "200 K": 14.9, "298 K": 18.2, "600 K": 22.5, "1000 K": 24.0}, "isochoric_specific_heat_at_298_K_J_per_g_K": 0.358, "mean_on_site_force_constant_N_per_m": {"Ca": 119, "Pb": 143, "Mn": 118, "Si": 721, "O": 270}, "rms_displacement_along_one_axis_at_298_K_Å": {"Ca": 0.099, "Pb": 0.11, "Mn": 0.086, "Si": 0.084, "O": 0.125}, "rms_displacement_along_one_axis_at_0_K_Å": {"Ca": 0.05, "Pb": 0.037, "Mn": 0.045, "Si": 0.043, "O": 0.064}, "rms_displacement_by_axis_at_298_K_Å": {"Ca": {"c": 0.078, "perpendicular to c": 0.108}, "Pb": {"c": 0.096, "perpendicular to c": 0.117}, "Mn": {"c": 0.078, "perpendicular to c": 0.089}, "Si": {"c": 0.076, "perpendicular to c": 0.088}, "O": {"c": 0.107, "perpendicular to c": 0.133}}}, "ground_state": {"method": "r²SCAN+U", "program": "dft", "energy_above_hull_meV_per_atom": 0, "magnetic_order": "ferromagnetic", "kind_of_order_is_decided_in_this_method": false}, "notes_on_the_results": {"notes": ["The optical frequencies at Γ are without the shift of the longitudinal modes, which takes none above the highest.", "The zone's boundary is listed only where a wave doubles the cell. The softest mode there has 67% of its kinetic energy on Pb and 27% on O, and moves the atoms mostly perpendicular to c. O moves furthest.", "The forces are those of its calculated ferromagnetic order at 0 K.", "The remaining notes are on the crystal's structure and ground state.", "The magnetic order is undecided, since the lowest states are too close to rank with confidence. The spins lie 9.8 Å or more apart and hardly couple, so they would be paramagnetic at all but the lowest temperatures.", "The ground state's band edges weren't searched for again with spin–orbit coupling, so its gap with that may be too wide."]}, "run_times": {"this_property": ["r²SCAN+U single point, 279 runs (spin-polarised): from 60 s (57 atoms, 48 k-points) to 19 min (114 atoms, 24 k-points) on 16 vCPUs, summing to 26 h.", "PBEsol+U single point, 2 runs (57 atoms, spin-polarised): 20 s (3×3×3 k-mesh) and 80 s (4×4×4 k-mesh) on 16 vCPUs (Intel Xeon).", "PBEsol+U relaxation (57 atoms, 3×3×3 k-mesh, spin-polarised, 7 steps): 80 s on 16 vCPUs (Intel Xeon).", "PBEsol+U single point with band energies, 2 runs (57 atoms, 4×4×4 k-mesh, spin-polarised): 1.9 min (bands at 37 k-points) and 4.8 min (bands at 46 k-points) on 16 vCPUs (Intel Xeon).", "PBEsol+U DFPT permittivity and Born charges with their ground state (57 atoms, 3×3×3 k-mesh, further k-points of its own for the field's response, spin-polarised): 7.3 min on 16 vCPUs (Intel Xeon).", "phonopy, phonon spectrum and thermal properties from given force constants (57 atoms): 22 s on 4 vCPUs (AMD EPYC).", "phonopy, phonon density of states from given force constants (57 atoms): 8 s on 4 vCPUs (AMD EPYC).", "phonopy, phonon dispersion from given force constants (57 atoms): 3 s on 4 vCPUs (AMD EPYC).", "Together these used 420 vCPU-hours."]}}